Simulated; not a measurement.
{"property": "core-level binding energies and their shifts (XPS)", "surface": "bare Co(0001)", "species": "BCl3 (boron trichloride), adsorbed whole. Its B is bonded to 3 Co of the surface; 3 of its Cl are each bonded to 1 Co of the surface.", "structure_from": "r²SCAN+rVV10 in our DFT code relaxed it, after a search with a learned potential. It's the lowest structure found in which the adsorbate stays whole, but the search also met a lower product of a reaction. In that functional it lies at -1.45 eV from the clean slab and the free adsorbate.", "series": ["Core levels after adsorption of chlorinating gases on bare Co(0001), changing the gas", "Core levels after adsorption of compounds of B on bare Co(0001), changing the ligands", "Core levels after adsorption of the compounds MCl3 on bare Co(0001), changing the central atom M", "Core levels after adsorption of BCl3 on the close-packed faces of bare metals, changing the metal", "Core levels after adsorption of BCl3 on the metals, nitrides and oxides that meet in selective deposition, changing the surface"], "slab": "The slab was cut from the bulk crystal, with 4 atomic layers. The lowest 2 are held at the bulk's places. Here its cell has 64 Co, B and 3 Cl in all, on 0.84 nm², which makes 1.19 of the added species per nm².", "definition": "A binding energy is the energy that takes one electron out of that atom's core shell, with the other electrons relaxed and the nuclei held, as in the main line of an X-ray photoelectron spectrum (XPS). It counts from the Fermi level. For a shift from a gas, the clean face's work function is added. A shift is this line less the other, so that a positive one is a higher binding energy. Its initial-state part is the change in the depth of the shell's Kohn–Sham level without a hole, and its final-state part is the rest, which is negative where the hole is better screened. Satellites, multiplets and vibrations are left out.", "method": "Plane-wave PAW DFT in VASP 6.6.1, in r²SCAN, RPBE and PBEsol, all on that one structure, with a cutoff of 450 eV, real-space projectors, Gaussian smearing of 0.15 eV, a shifted 3×3 mesh, and the Coulomb kernel cut off across the vacuum. The PAW files are Co, B and Cl_GW. Each energy is the difference of two self-consistent total energies, with and without the hole (ΔSCF). The hole is spherical and has no spin, and the rest of the core is frozen. The runs are spin-polarised, with a free moment. The electron goes to the Fermi level. Our own classical correction, for a charge and its mirror image with the calculated dipole, takes out the repulsion of the hole's periodic images. Charges are Bader's, from critic2, and count the hole's own. They're only a rough guide to a shift, since a hole makes its atom's basin swell, and the border between two atoms of one element moves easily. So a species' gain of Bader electrons overstates what the hole draws from the slab, most of all where its atom is bonded to the surface. A bond here is a distance within about 0.4 Å of the sum of two covalent radii.", "scale": "The calculation gives only differences, so each functional is made to match one measured line of each element, which no shift depends on: B 1s at 199.98 eV in BCl3 gas (as given by Beach, 1985); Cl 2p3/2 at 207.39 eV in HCl gas (as given by Beach, 1985); Co 2p3/2 at 778.06 eV from the Fermi level in CoTe₂ (as given by Shelke et al., 2025).", "known_errors": "Our lab check was on faces of metals, clean and with atoms or small molecules. r²SCAN missed 19 measured shifts of the substrate's own top atoms by 0.07 eV on average, or 20% of their mean size (RPBE by 0.06 eV and PBEsol by 0.06 eV), and by 0.1 at most, and had the right sign in 15 of the 15 of 0.2 eV or more. It missed 34 binding energies by 0.20 eV on average, or 0.05% (RPBE by 0.26 eV and PBEsol by 0.27 eV), and by 0.7 at most. In a change of those from one species or surface to another it missed by 0.29 eV, or 23% of the changes' mean size. That met our own marks. It had no case like this one, with such a species on this sort of substrate, so these values' errors may be larger. The scale of Co is set in a metallic crystal, and carries over to other materials less well. On such scales r²SCAN's binding energies of gases were off from measurements by -0.1 to +0.1 eV for Sn, -1.2 to -0.3 eV for Ti, -1.1 to -0.3 eV for Cr, +0.3 to +0.4 eV for Fe and +0.2 to +0.9 eV for Co (at most 0.3%), and no other element was tested. A distance between such a line and another element's has that error too, and shifts between like compounds should be surer. On the molecules by which we chose the PAW files, r²SCAN's shifts differed on average from those of all-electron PySCF, whose whole core relaxes, by 0.10 eV for B (3%; 5 molecules; 0.12 eV in the final-state part alone), 0.09 eV for Cl (3%; 7 molecules; 0.03 eV in the final-state part alone) and 0.04 eV for Co (5%; 2 molecules; 0.17 eV in the final-state part alone). In tests on Al, Cu or Ru, a line moved by 0.02 eV on average and 0.07 at most with the holes twice as far apart, at the same coverage (6 holes, in PBEsol); by 0.01 eV on average and 0.02 at most with a finer k-mesh (6 holes, in PBEsol); by 0.04 eV on average and 0.14 at most with a cutoff of 600 eV and exact projectors (6 holes, in r²SCAN). At the top of a tall species the holes' distance moved one by 0.11 eV. No thicker slab of a metal was tested. No shift of a surface species from a free molecule was checked against measurements, and such a one also has the error of the face's vacuum level. The lines are for this coverage, and include the field of the species in the other cells. In three PBEsol tests outside metals, a quarter of the coverage moved a line by 0.14 to 0.37 eV, or 14 to 27% of the species' change to the vacuum level. A line also depends on its structure: bonds 0.02 Å shorter moved one molecule's Hf 4f by 0.22 eV.", "substrate": {"about": "Its own lines are of a hole in a supercell of 36 atoms of the bulk crystal, at the slab's calculated lattice. The scales' crystals have lattices of their own, so even a pure metal's line can differ a little from the one that sets its scale.", "binding_energy_eV": {"Co 2p3/2": {"r²SCAN": 778.42, "RPBE": 778.29, "PBEsol": 778.35}}, "clean_face's_work_function_eV": {"r²SCAN": 5.01, "RPBE": 4.78, "PBEsol": 5.1}, "work_function_with_the_species_in_r²SCAN_eV": 4.66}, "lines": [{"line": "B 1s", "atom": "B1", "which_is": "B in BCl3, bonded to 3 Cl, and to 3 Co of the surface", "atoms_like_it_with_itself": 1, "bond_lengths_ang": {"Cl": [1.9, 1.9, 1.9], "surface Co": [2.2, 2.23, 2.23]}, "height_over_the_clean_face's_outermost_heavy_atom_ang": 1.8, "binding_energy_eV": {"r²SCAN": 191.5, "RPBE": 191.81, "PBEsol": 191.76}, "shifts": [{"from": "free BCl3's B bonded to 3 Cl", "eV": {"r²SCAN": -3.46, "RPBE": -3.39, "PBEsol": -3.12}, "initial-state_part_in_r²SCAN_eV": -0.18, "final-state_part_in_r²SCAN_eV": -3.28}], "in_r²SCAN": {"bader_charge_without_and_with_the_hole_e": [1.24, 0.06], "species'_gain_of_bader_electrons_with_the_hole": 0.98, "correction_for_the_hole's_images_already_included_eV": -0.01}}, {"line": "Cl 2p3/2", "atom": "Cl2", "which_is": "Cl in BCl3, bonded to B, and to Co of the surface", "atoms_like_it_with_itself": 3, "bond_lengths_ang": {"B": [1.9], "surface Co": [2.39]}, "height_over_the_clean_face's_outermost_heavy_atom_ang": 2.5, "binding_energy_eV": {"r²SCAN": 199.0, "RPBE": 199.17, "PBEsol": 199.17}, "shifts": [{"from": "free BCl3's Cl bonded to B", "eV": {"r²SCAN": -2.86, "RPBE": -2.83, "PBEsol": -2.6}, "initial-state_part_in_r²SCAN_eV": 0.39, "final-state_part_in_r²SCAN_eV": -3.25}], "in_r²SCAN": {"bader_charge_without_and_with_the_hole_e": [-0.64, -0.05], "species'_gain_of_bader_electrons_with_the_hole": 0.58, "correction_for_the_hole's_images_already_included_eV": -0.1}}, {"line": "Co 2p3/2", "atom": "Co3", "which_is": "surface Co bonded to 9 Co, and to B and Cl of the species", "atoms_like_it_with_itself": 3, "bond_lengths_ang": {"Co": "2.44 to 2.50", "species B": [2.23], "species Cl": [2.39]}, "height_over_the_clean_face's_outermost_heavy_atom_ang": 0.1, "doubt": "The atom has a moment, so its measured line is split by the hole's spin, and this is only about the mean of those parts.", "binding_energy_eV": {"r²SCAN": 778.31, "RPBE": 778.19, "PBEsol": 778.24}, "shifts": [{"from": "the substrate's own line", "eV": {"r²SCAN": -0.11, "RPBE": -0.11, "PBEsol": -0.11}, "initial-state_part_in_r²SCAN_eV": -0.21, "final-state_part_in_r²SCAN_eV": 0.1}], "in_r²SCAN": {"bader_charge_without_and_with_the_hole_e": [0.09, -0.01], "moment_without_and_with_the_hole_muB": [1.67, 0.43], "correction_for_the_hole's_images_already_included_eV": 0.0}}], "agreement_of_the_functionals": {"shifts_whose_sign_they_agree_on": 3, "shifts_whose_sign_they_disagree_on": 0, "their_mean_span": "0.20 eV, or 10% of the shifts' mean size"}, "clean_face's_top_atoms'_binding_energies_in_r²SCAN_eV": ["Co bonded to 9 Co, 0.0 Å deep: 778.28", "Co bonded to 12 Co, 1.9 Å deep: 778.47"], "structure": {"about": "In Å, with z along the outward normal. The atoms with lines are numbered, and the rest of the species and the slab's nearest atoms follow.", "cell_ang": [[9.853, 0.0, 0.0], [-4.927, 8.533, 0.0], [0.0, 0.0, 19.0]], "atoms": ["B1 0.00 0.00 0.00", "Cl2 0.00 -1.77 0.69", "Co3 1.27 0.71 -1.69", "Cl -1.53 0.89 0.68", "Cl 1.53 0.88 0.69", "Co -1.23 0.71 -1.69", "Co 0.02 -1.46 -1.69", "Co 1.23 -0.71 -3.67", "Co 2.47 1.40 -3.70", "Co 0.02 1.40 -3.68", "Co 3.73 0.70 -1.81", "Co 2.49 2.84 -1.81", "Co 0.02 2.87 -1.81", "Co 2.52 -1.45 -1.81", "Co 2.48 -5.69 -1.81", "Co 6.17 0.69 -1.81", "Co 3.71 4.96 -1.81", "Co 1.26 -3.58 -1.81", "Co -2.47 -1.45 -1.81", "Co -1.20 -0.71 -3.68", "Co 3.71 -0.72 -3.73", "Co 1.25 3.55 -3.73"]}, "run_times": ["the ground state of a slab in VASP, in PBEsol and then RPBE and then r²SCAN (68 atoms): 5,065 s on 16 vCPUs (AMD EPYC).", "a core hole of a slab in VASP, in PBEsol and then RPBE and then r²SCAN, 3 runs (68 atoms): 4,337 to 6,179 s each on 16 vCPUs (AMD EPYC, Intel Xeon)."]}